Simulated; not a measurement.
{"formula": "NiPt3Zn4", "space_group": "I4/mmm", "property": "orbital make-up of the electronic states", "method": {"name": "r²SCAN, with Löwdin's projections of the states", "program": "our DFT code", "known_error": "In our tests on 61 crystals, our DFT code and VASP agreed within 0.05 eV on a centre and 1 point on a share nine times in ten, but another choice of orbitals often changes a share by 10 to 60% of itself, and typically moves a centre by 0.1 eV, or by 0.3 for an early metal's d and 0.7 for a metal's p."}, "notes": ["Our DFT code projects the states on free atoms' orbitals, made orthogonal by Löwdin's method, and our own script averages over energy, so counts and shares are approximate.", "A shell's centre is the mean energy of the middle 80% of its filled states, over all its element's atoms, and its marks are the means around their 10% and 90% points. Its count includes its share of the bonds, so a formally empty shell has one too.", "In our tests against measurement (in arXiv:1505.05245 and arXiv:2007.11150), r²SCAN put the d states of Zn and Cd 1.6 to 3.2 eV too high.", "Energies are from the Fermi level, and states are counted down to −12 eV, or −17 for Zn 3d. A shell may have gaps between its marks, so its centre is a mean and needn't be a level. Weight in a distant band can pull a mark far out, and the centre too.", "Densities of states are of both spins, and are converged to about 5%, except beside narrow peaks and in dips. Those at the Fermi level are averaged over about 0.1 eV, so beside a steep edge they take in its tail.", "These states are calculated without spin–orbit coupling, which would split Pt 5d."], "caution": "Some of these results are doubtful; see the notes after them.", "values": {"filled_shells": {"Ni 3d": {"electrons_per_atom": 9.1, "centre_eV": -1.43, "lower_mark_eV": -3.2, "upper_mark_eV": -0.8}, "Pt 5d": {"electrons_per_atom": 9.3, "centre_eV": -3.49, "lower_mark_eV": -6.3, "upper_mark_eV": -1.6}, "Zn 3d": {"electrons_per_atom": 10.0, "centre_eV": -7.41, "lower_mark_eV": -7.9, "upper_mark_eV": -6.4}}, "states_at_the_fermi_level_per_eV_per_atom": 0.23, "mean_states_per_eV_per_atom_in_ranges_from_the_fermi_level": {"−1.5 to 0 eV": 0.86, "−0.3 to 0 eV": 0.26, "0 to 0.3 eV": 0.22, "0 to 1.5 eV": 0.27}, "shares_at_the_fermi_level_percent": {"Pt 5d": 26, "Ni 3d": 20, "Zn 3d": 2, "the rest": 52}, "states_at_the_fermi_level_per_eV_per_atom_of_its_element": {"Ni 3d": 0.37, "Pt 5d": 0.16, "Zn 3d": 0.008}}, "structure": {"cell": {"a": 3.978, "c": 13.739}, "sites": [["Ni", "2a", 0, 0, 0], ["Pt", "2b", 0, 0, 0.5], ["Pt", "4e", 0, 0, 0.2483], ["Zn", "8g", 0, 0.5, 0.1214]], "relaxed_in": "r²SCAN", "starting_structure": "a calculated one from the Alexandria database"}, "ground_state": {"method": "r²SCAN", "program": "our DFT code", "energy_above_hull_meV_per_atom": 10, "magnetic_order": "none"}, "notes_on_the_results": {"notes": ["Within 1.5 eV of the Fermi level the density of states, per eV and atom and averaged over about 0.1 eV, is highest (2.14) at −1.20 eV. It stays above half of that from −1.88 to −0.98 eV, which reaches beyond those 1.5 eV. Within 1.5 eV of the Fermi level it is lowest (0.21) at +0.25 eV.", "The rest of the states lies in shells that aren't named, such as most elements' outer s, or in no orbital, as between the atoms. At the Fermi level it is so large that the named shells are a poor description. Most metals' empty p shells aren't projected on, so their neighbours' counts and shares take in part of that weight."]}, "run_times": {"this_property": ["Our DFT code, r²SCAN single point with density of states (8 atoms, 9×9×9 k-mesh, 17×17×17 k-mesh for the density of states): 18 s on 16 vCPUs (AMD EPYC)."]}}